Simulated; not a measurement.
{"material": "Cu(001) on ZnO(10−10) (wurtzite structure)", "family": "metal films on oxides and halides", "design": {"metal": "Cu(001)", "substrate": "ZnO(10-10)"}, "interface": "Cu(001) on ZnO(10−10) (wurtzite structure)", "metal_structure": "fcc", "model": "A clean film on a clean face, at 0 K. It is strained to a common cell with at least six of its atoms to a layer, and never to a smaller one or a multiple of that, even where the two lattices match, so it usually meets the face at many different sites. The work of adhesion is the work to part them, or twice the metal's surface energy if that is less. The contact angle follows from it by the Young–Dupré equation.", "method": "r²SCAN+rVV10 with PAW at 450 eV, in the DFT code. The learned potential PET-MAD searched for the face's reconstruction and the film's placing, and DFT relaxed the lowest that it found, with the ceramic's lower half held and the film's outer layers rigid. There is no dipole correction. Each material's crystal and surface energy, and an insulator's band edges, were calculated once beforehand, and aren't among this design's timed runs.", "check_against_measurements": {"summary": "The work of adhesion was compared with published wetting, mostly read at second hand (Harding 1970, Ogino 1973, Li 1992, Gladkikh 2015, and others). Nearly all is of liquid drops, whose works were divided by 0.78, the median ratio of the liquids' measured tensions to the calculated surface energies. On 46 pairs, changes were 0.73 J/m² off, against 0.84 for predicting none, but changes of substrate alone were no better than predicting none, and Fe, Co and Ni on silica came out about 1 J/m² too low. So the least change is supported only for a change of metal. A single contact angle, fitted to all pairs, does better, at 0.60. Pairs that reacted in the laboratory were left out, though some are allowed here, such as Ti on MgO. The angle was not scored, and the height and the barrier are unchecked. Three pairs that were found later, on Y₂O₃ and BaTiO₃, were missed by 0.4 to 0.6 J/m², and leave those figures nearly as they are. Only 16 of the listed crystals were compared, so the rest are unchecked, as are films of Sb, Bi and compounds.", "properties": {"work of adhesion": {"bar": "missed, with an error in a change of 0.73 J/m² where at most 0.45 was allowed, and 73% of signs right where 80% were needed", "least_change_taken_as_resolved": "0.8 J/m²"}}, "failed": {"a work of adhesion's change between two substrates": "an error in a change of 0.68 J/m², against a bar of 0.45 and 0.60 for predicting no change"}}, "warnings": ["A barrier below about 1 eV may be no barrier at all, since r²SCAN's Fermi level stops near its own conduction edge, which lies up to 0.8 eV below HSE06's."], "work_of_adhesion_J_per_m2": 1.72, "work_to_part_J_per_m2": 1.72, "work_to_part_before_sides_relax_J_per_m2": 2.16, "work_to_part_by_PET_MAD_J_per_m2": 1.34, "contact_angle_degrees": 99, "metal_surface_energy_J_per_m2": 2.02, "ceramic_surface_energy_mean_of_both_faces_J_per_m2": 1.3, "first_layer_above_highest_ceramic_atom_angstrom": 2.02, "first_layer_to_nearest_ceramic_atom": {"Cu–Zn": {"least_angstrom": 2.42, "mean_angstrom": 2.65}, "Cu–O": {"least_angstrom": 2.0, "mean_angstrom": 2.69}}, "area_angstrom2": 50.3, "film_principal_strains": [0.0317, -0.0393], "angle_as_laid_between_film_shortest_in_plane_bond_and_face_shortest_repeat_degrees": 0.0, "k_mesh": [5, 3, 1], "electron_barrier_with_HSE06_edges_eV": 0.26, "ceramic_HSE06_gap_on_its_mesh_eV": 2.56, "barrier_range_over_the_middle_atoms_eV": 0.42, "barrier_definition": "The bulk's HSE06 conduction edge, lined up on the electrostatic potential at the slab's middle atoms, less the slab's r²SCAN+rVV10 Fermi level. The range is the span of those atoms' line-ups. That span is between single sites of a thin, relaxed slab, and isn't the mean's error. In 101 test designs the innermost atoms alone moved the mean by at most about 0.25 eV.", "bulk_HSE06_and_r2SCAN_edges_seconds_on_16_CPUs": 14, "structure_relaxed_by_PET_MAD": {"cell_angstrom": [[0.0, 5.195, 0.0], [-9.676, 0.0, 0.0], [0.0, 0.0, 24.96]], "elements": ["Zn", "Zn", "Zn", "O", "O", "O", "Zn", "Zn", "Zn", "O", "O", "O", "Zn", "Zn", "Zn", "O", "O", "O", "Zn", "Zn", "Zn", "O", "O", "O", "Zn", "Zn", "Zn", "O", "O", "O", "Zn", "Zn", "Zn", "O", "O", "O", "Cu", "Cu", "Cu", "Cu", "Cu", "Cu", "Cu", "Cu", "Cu", "Cu", "Cu", "Cu", "Cu", "Cu", "Cu", "Cu", "Cu", "Cu", "Cu", "Cu", "Cu", "Cu", "Cu", "Cu", "Cu", "Cu", "Cu", "Cu", "Cu", "Cu", "Cu", "Cu"], "positions_angstrom": [[-3.228, 0.166, 5.77], [-0.003, 0.166, 5.77], [-6.453, 0.166, 5.77], [-3.225, 1.986, 5.5], [-9.675, 1.986, 5.5], [-6.45, 1.986, 5.5], [-4.837, 2.583, 6.318], [-1.612, 2.583, 6.318], [-8.062, 2.583, 6.318], [-4.84, 4.55, 6.381], [-1.615, 4.55, 6.381], [-8.066, 4.55, 6.381], [-4.838, 0.002, 8.28], [-1.613, 0.002, 8.28], [-8.063, 0.002, 8.28], [-4.838, 1.973, 8.28], [-1.613, 1.973, 8.28], [-8.063, 1.973, 8.28], [-3.229, 2.599, 9.166], [0.003, 2.599, 9.166], [-6.45, 2.604, 9.159], [-3.228, 4.576, 9.204], [0.002, 4.575, 9.203], [-6.45, 4.581, 9.227], [-3.241, 5.2, 11.074], [0.012, 5.199, 11.073], [-6.452, 5.186, 11.112], [-3.251, 1.975, 11.062], [0.027, 1.974, 11.061], [-6.449, 1.961, 11.042], [-4.873, 2.573, 12.021], [-1.612, 2.594, 11.919], [-8.026, 2.573, 12.019], [-4.825, 4.554, 12.046], [-1.614, 4.557, 11.952], [-8.078, 4.553, 12.042], [-6.444, 4.406, 14.034], [-4.061, 4.42, 13.96], [-1.608, 4.44, 13.941], [-8.83, 4.426, 13.96], [-6.449, 7.028, 14.08], [-4.007, 7.002, 14.185], [-1.611, 7.007, 14.241], [-8.892, 7.007, 14.185], [-7.651, 5.69, 15.853], [-5.245, 5.689, 15.854], [-2.825, 5.654, 15.865], [-0.395, 5.656, 15.865], [-7.656, 3.137, 15.858], [-5.241, 3.134, 15.858], [-2.824, 3.179, 15.854], [-0.398, 3.181, 15.853], [-6.449, 4.414, 17.68], [-4.03, 4.414, 17.68], [-1.611, 4.414, 17.68], [-8.868, 4.414, 17.68], [-6.449, 7.012, 17.68], [-4.03, 7.012, 17.68], [-1.611, 7.012, 17.68], [-8.868, 7.012, 17.68], [-7.658, 5.713, 19.46], [-5.24, 5.713, 19.46], [-2.821, 5.713, 19.46], [-0.402, 5.713, 19.46], [-7.658, 3.115, 19.46], [-5.24, 3.115, 19.46], [-2.821, 3.115, 19.46], [-0.402, 3.115, 19.46]]}, "structure_relaxed_by_DFT": {"cell_angstrom": [[0.0, 5.195, 0.0], [-9.676, 0.0, 0.0], [0.0, 0.0, 24.96]], "elements": ["Zn", "Zn", "Zn", "O", "O", "O", "Zn", "Zn", "Zn", "O", "O", "O", "Zn", "Zn", "Zn", "O", "O", "O", "Zn", "Zn", "Zn", "O", "O", "O", "Zn", "Zn", "Zn", "O", "O", "O", "Zn", "Zn", "Zn", "O", "O", "O", "Cu", "Cu", "Cu", "Cu", "Cu", "Cu", "Cu", "Cu", "Cu", "Cu", "Cu", "Cu", "Cu", "Cu", "Cu", "Cu", "Cu", "Cu", "Cu", "Cu", "Cu", "Cu", "Cu", "Cu", "Cu", "Cu", "Cu", "Cu", "Cu", "Cu", "Cu", "Cu"], "positions_angstrom": [[-3.228, 0.166, 5.77], [-0.003, 0.166, 5.77], [-6.453, 0.166, 5.77], [-3.225, 1.986, 5.5], [-9.675, 1.986, 5.5], [-6.45, 1.986, 5.5], [-4.837, 2.583, 6.318], [-1.612, 2.583, 6.318], [-8.062, 2.583, 6.318], [-4.84, 4.55, 6.381], [-1.615, 4.55, 6.381], [-8.066, 4.55, 6.381], [-4.838, 0.002, 8.28], [-1.613, 0.002, 8.28], [-8.063, 0.002, 8.28], [-4.838, 1.973, 8.28], [-1.613, 1.973, 8.28], [-8.063, 1.973, 8.28], [-3.229, 2.594, 9.18], [0.004, 2.594, 9.18], [-6.45, 2.598, 9.167], [-3.228, 4.57, 9.189], [0.002, 4.57, 9.188], [-6.451, 4.574, 9.204], [-3.243, 5.191, 11.077], [0.018, 5.191, 11.077], [-6.45, 5.18, 11.096], [-3.253, 1.962, 11.051], [0.032, 1.962, 11.051], [-6.448, 1.948, 11.022], [-4.878, 2.546, 12.032], [-1.61, 2.573, 11.922], [-8.018, 2.546, 12.032], [-4.836, 4.524, 12.012], [-1.613, 4.531, 11.923], [-8.065, 4.523, 12.011], [-6.448, 4.416, 13.99], [-4.066, 4.414, 13.93], [-1.611, 4.405, 13.919], [-8.831, 4.414, 13.929], [-6.45, 7.039, 14.073], [-4.006, 6.994, 14.169], [-1.612, 6.977, 14.212], [-8.894, 6.994, 14.168], [-7.65, 5.686, 15.816], [-5.248, 5.686, 15.816], [-2.829, 5.643, 15.827], [-0.395, 5.642, 15.827], [-7.658, 3.146, 15.824], [-5.24, 3.147, 15.824], [-2.822, 3.168, 15.817], [-0.401, 3.168, 15.817], [-6.449, 4.413, 17.624], [-4.03, 4.413, 17.624], [-1.611, 4.413, 17.624], [-8.868, 4.413, 17.624], [-6.449, 7.01, 17.624], [-4.03, 7.01, 17.624], [-1.611, 7.01, 17.624], [-8.868, 7.01, 17.624], [-7.658, 5.712, 19.405], [-5.239, 5.712, 19.405], [-2.82, 5.712, 19.405], [-0.402, 5.712, 19.405], [-7.658, 3.114, 19.405], [-5.239, 3.114, 19.405], [-2.82, 3.114, 19.405], [-0.402, 3.114, 19.405]]}, "run_times": ["search of a film's placings with PET-MAD (68 atoms): 41 s on 16 vCPUs (AMD EPYC).", "r²SCAN+rVV10 relaxation of a slab, 5 runs (32 to 68 atoms): 44 to 97 s each on 16 vCPUs (AMD EPYC, Intel Xeon).", "r²SCAN+rVV10 levels of a slab (68 atoms): 36 s on 16 vCPUs (AMD EPYC)."]}